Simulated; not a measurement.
{"formula": "Cs2Cu2MnCl6", "space_group": "C2/m", "property": "altermagnetism and spin splitting", "method": {"name": "r²SCAN+U+rVV10 (U = 1.7 eV on Mn)", "program": "dft", "known_error": "Its classing of a given order agreed with a second analysis for all 137 antiferromagnets in our tests, so it is as sure as the calculated order and structure."}, "notes": ["The remaining notes are on the crystal's structure and ground state.", "r²SCAN binds monovalent Cu in halides too weakly against divalent Cu and the metal, by 0.3 to 0.5 eV for each Cu atom in our tests against measurement. So it makes the real CuCl, CuBr and CuI unstable, and halides with less Cu too stable.", "In our tests on five chlorides and bromides, the gap in r²SCAN with a U was up to 1.5 eV too narrow.", "r²SCAN+U+rVV10 can choose the wrong magnetic order, or give one to a crystal that really has none."], "values": {"is_altermagnet": false, "largest_spin_moment_within_a_sphere_μB": 4.47}, "structure": {"cell": {"a": 12.643, "b": 7.307, "c": 7.529, "beta": 124.71}, "sites": [["Cs", "4i", 0.2417, 0, 0.7245], ["Cu", "4i", 0.4295, 0, 0.2898], ["Mn", "2a", 0, 0, 0], ["Cl", "4i", 0.2427, 0, 0.255], ["Cl", "8j", 0.002, 0.2377, 0.2469]], "relaxed_in": "r²SCAN+U+rVV10 (U = 1.7 eV on Mn)", "starting_structure": "a calculated one from the Alexandria database"}, "ground_state": {"method": "r²SCAN+U+rVV10", "program": "dft", "energy_above_hull_meV_per_atom": 35, "magnetic_order": "antiferromagnetic"}, "notes_on_the_results": {"notes": ["In the calculated order, spins are opposed in 2/3 of the Mn–Mn pairs at 7.30 Å and in all at 7.47 Å. The real crystal's pattern can be another.", "It isn't an altermagnet, since a translation takes one spin's atoms to the other's, which makes the two spins' bands the same at every k-point. None of the orders that were searched is one."]}}